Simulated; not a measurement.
{"formula": "Rb2NaAl3F12", "space_group": "P2_1/m", "property": "relaxed structure and formation energy", "method": {"name": "r²SCAN", "program": "dft", "known_error": "On oxides and halides in our tests, it missed measured formation enthalpies by 0.07 eV per atom and volumes by 1% on average. Its competing phases and elements may have used any of our builds. Put on one zero, their energies agreed within 0.13 meV per atom in nine of ten, but about one magnetic run in fifty ended in another state."}, "notes": ["A learned potential took the relaxation's first steps, and DFT finished it. No distortion of lower symmetry was looked for, except any that an order of spins or orbitals brings, so the crystal may be unstable against one.", "The hull is built from a list of measured and predicted phases of these elements, in the same method. Most of those were relaxed by a learned potential and then loosely by DFT, which in a few left the potential's cell as it was.", "A label such as Rb1 counts that element's sites, in the structure's order.", "The formation energy is relative to bcc Rb, bcc Na, fcc Al and F₂ molecules.", "The gap of a halide in r²SCAN is typically 25 to 35% too narrow, by our tests."], "structure": {"cell": {"a": 7.081, "b": 6.982, "c": 9.822, "beta": 90.88}, "sites": [["Rb", "2e", 0.0041, 0.25, 0.3858], ["Rb", "2e", 0.5254, 0.25, 0.1399], ["Na", "2e", 0.2143, 0.25, 0.7446], ["Al", "2a", 0, 0, 0], ["Al", "2d", 0.5, 0, 0.5], ["Al", "2e", 0.7054, 0.25, 0.7741], ["F", "2e", 0.0787, 0.25, 0.0054], ["F", "2e", 0.4906, 0.25, 0.8622], ["F", "2e", 0.5139, 0.25, 0.4438], ["F", "2e", 0.9117, 0.25, 0.6797], ["F", "4f", 0.1368, 0.5343, 0.8546], ["F", "4f", 0.2052, 0.564, 0.109], ["F", "4f", 0.2751, 0.0407, 0.5674], ["F", "4f", 0.3918, 0.5583, 0.3345]], "relaxed_in": "r²SCAN", "before_relaxation": {"source": "a measured one from the Crystallography Open Database", "space_group": "P2_1/m", "cell": {"a": 7.093, "b": 6.984, "c": 9.864, "beta": 91.03}, "sites": [["Rb", "2e", 0.0059, 0.25, 0.3827], ["Rb", "2e", 0.5187, 0.25, 0.1382], ["Na", "2e", 0.2186, 0.25, 0.745], ["Al", "2a", 0, 0, 0], ["Al", "2d", 0.5, 0, 0.5], ["Al", "2e", 0.7111, 0.25, 0.7716], ["F", "2e", 0.0775, 0.25, 0.0108], ["F", "2e", 0.5031, 0.25, 0.8608], ["F", "2e", 0.5059, 0.25, 0.4436], ["F", "2e", 0.9111, 0.25, 0.6791], ["F", "4f", 0.1456, 0.5319, 0.8607], ["F", "4f", 0.1982, 0.5648, 0.1151], ["F", "4f", 0.2789, 0.0367, 0.5692], ["F", "4f", 0.3872, 0.5612, 0.3371]]}}, "values": {"formation_energy_eV_per_atom": -3.654, "energy_above_hull_meV_per_atom": 0, "cohesive_energy_eV_per_atom": 4.98, "band_gap_eV": 8.0, "gap_is_direct": true, "least_direct_gap_eV": 8.0, "density_g_per_cm3": 3.44, "volume_Å3_per_atom": 13.49, "magnetic_order": "none", "dimensions_of_bonding": 3, "is_polar": false, "nearest_neighbours_Å": {"Al–F": 1.74, "Na–F": 2.23, "Rb–F": 2.73}, "neighbours": {"Rb1": "13 F (7 at 2.88 to 2.98 and 6 at 3.53 to 3.65 Å) [3 more F at 3.78 to 3.79 Å]", "Rb2": "13 F at 2.73 to 3.49 Å [2 more F at 3.78 Å]", "Na": "7 F (6 at 2.23 to 2.33 and 1 at 2.75 Å) [distorted NaF₇ pentagonal bipyramid; 2 more F at 3.20 Å]", "Al1, Al2 and Al3": "6 F at 1.74 to 1.85 Å [AlF₆ octahedron]", "F1": "2 Al at 1.83 Å (144° apart), 1 Na at 2.75 Å and 1 Rb at 3.41 Å", "F2 and F4": "1 Al at 1.74 to 1.76 Å, 1 Na at 2.23 to 2.26 Å and 1 Rb at 2.73 to 2.97 Å", "F3 and F6": "2 Al at 1.83 to 1.85 Å (142 to 144° apart) and 1 Rb at 2.99 to 3.17 Å", "F5 and F7": "1 Al at 1.75 to 1.76 Å, 1 Na at 2.32 to 2.33 Å and 2 Rb at 2.83 to 2.98 Å", "F8": "2 Al at 1.83 and 1.84 Å (146° apart) and 2 Rb at 3.04 and 3.53 Å"}, "shortest_distances_of_other_pairs_Å": {"Na–Al": 3.43, "Al–Al": 3.49, "Rb–Na": 3.8, "Rb–Al": 3.83}, "lowest_mixture_of_other_formulas": [{"formula": "Rb2NaAl6F21", "space_group": "C2", "share_of_atoms": 0.667, "formation_energy_eV_per_atom": -3.74, "structure_is_from": "the Materials Project"}, {"formula": "Rb2NaAlF6", "space_group": "Fm-3m", "share_of_atoms": 0.333, "formation_energy_eV_per_atom": -3.461, "structure_is_from": "the Materials Project"}], "energy_above_that_mixture_meV_per_atom": -7}, "measured": ["Measured at an unlisted temperature: a = 7.093 Å, b = 6.984 Å, c = 9.864 Å and β = 91.03° (Materials Research Bulletin, 1990; COD 1000146). The relaxed volume is 0.6% smaller. In the measured cell, the relaxed fractional coordinates put every atom within 0.09 Å of its measured place.", "Measured: volume 13.57 Å³/atom (diffraction)."], "notes_on_the_results": {"notes": ["Through its 7 F, Na shares edges with 2 Al, and corners with 4 Al. Through its 6 F, Al1 shares edges with 2 Na, and corners with 4 Al (Al–F–Al 142 to 144°). Through their 6 F, Al2 and Al3 each share corners with 2 Na and 4 Al (Al–F–Al 142 to 146°). That count leaves out Rb.", "No other structure of this formula was found to lie lower.", "The relaxed crystal is itself among the listed phases, one from the Materials Project, and the Materials Project or the COD lists a sample in its space group.", "No moments survive from a start with parallel spins.", "The band gap is direct, at Γ. The valence bands are as high at a point near k = (0, 0.2, 0), to within 0.01 eV. Here k is in the reciprocal axes of the conventional cell."]}, "run_times": {"relaxation_and_ground_state": ["The learned potential PET-MAD, first guess at the structure, which DFT may not use (36 atoms): 15 s on 4 vCPUs (AMD EPYC).", "r²SCAN single point, 2 runs (36 atoms): 15 s (90 k-points) and 16 s (24 k-points, spin-polarised) on 16 vCPUs (AMD EPYC).", "r²SCAN relaxation (36 atoms, 24 k-points, 5 steps): 14 s on 16 vCPUs (AMD EPYC).", "r²SCAN single point with band energies, 2 runs (36 atoms, 24 k-points): 12 s (bands at 31 k-points) and 23 s (bands at 69 k-points) on 16 vCPUs (AMD EPYC).", "Together these used 22 vCPU-minutes."]}}